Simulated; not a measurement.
{"formula": "Li8TaNb7O24", "space_group": "R3", "property": "point defect", "of": {"defect": "N on O's site", "site": ["O", "9b", 0.1497, 0.6719, 0.7173]}, "method": {"name": "r²SCAN supercell at one k-point, searched from several starting structures in PBEsol, relaxed in VASP, given its energies by single points in our DFT code, corrected for its size, and set against HSE06's band edges, with VASP's changes of energy in a larger supercell of 160 atoms", "program": "VASP 6.6.1 for the supercells' structures, with our DFT code for their energies, our DFT code for the band edges and the permittivity, and pydefect 0.10.1 for the correction", "known_error": "Twenty-four acceptors' levels were 0.26 eV from measured ones on average, and mostly too deep; formation energies were 0.5 eV off for Schottky and Frenkel pairs, nearly all in halides, and a like calculation of neutral oxygen vacancies was 0.8 eV off; those tests had no larger supercell, with which 21 acceptors' error fell from 0.22 to 0.16 eV. All those tests but the oxygen vacancies' had VASP's energies for the supercells, and not our DFT code's. The cells weren't relaxed again in our DFT code, which would usually change the energies only slightly. A capture's relaxation and emission peak are more sensitive to that."}, "notes": ["But for a few atoms, the crystal's cell is nearly 4 copies of a smaller one. The smaller cell's bands and phonon branches are folded into this one's zone, so a gap may be direct, or a state or mode lie at Γ, only by that folding.", "The remaining notes are on the crystal's structure and ground state.", "In a wide-gap oxide of Ti, V, Nb, Ta, Mo or W, the gap in r²SCAN is typically 0 to 15% below the measured edge of absorption, by our tests."], "caution": "Some of these results are doubtful; see the notes after them.", "values": {"host_band_gap_eV": 5.04, "stable_charges": null, "transition_levels": [{"charges": "+3/+2", "above_valence_band_eV": 2.01, "below_conduction_band_eV": 3.03}, {"charges": "+2/+1", "above_valence_band_eV": null, "below_conduction_band_eV": null}, {"charges": "+1/-1", "above_valence_band_eV": null, "below_conduction_band_eV": null}], "formation_energy_with_fermi_level_at_valence_band_top_eV": {"+3": -3.78, "+2": -1.77, "+1": null, "0": 2.86, "-1": 4.89}, "formation_energy_with_fermi_level_in_mid_gap_eV": 2.37, "growth_for_these_energies": {"favours_the_defect": "most", "chemical_potentials_from_elements_at_0_K_eV": {"N": -1.03, "O": -3.53}, "in_equilibrium_with": ["N₂ gas at 1000 K and 1 bar", "solid LiTaO₃ from the Materials Project", "solid NbN from the Materials Project", "solid Li₃NbO₄ from the Materials Project"]}, "unpaired_electrons": {"+3": 0, "+2": 1, "+1": 0, "-1": 0}, "capture_of_a_carrier": {"charge_before": 0, "captures": "electron", "zero_phonon_line_eV": 3.01, "relaxation_energy_eV": 1.23, "mean_phonon_energy_meV": 64, "huang_rhys_factor": null, "classical_barrier_to_nonradiative_capture_eV": null, "emission_peak_if_radiative_eV": 1.79, "emission_width_at_300_K_eV": 0.72}}, "structure": {"cell": {"a": 10.274, "c": 13.874}, "sites": [["Li", "3a", 0, 0, 0], ["Li", "3a", 0, 0, 0.4978], ["Li", "9b", 0.0001, 0.4999, 0.4984], ["Li", "9b", 0.1666, 0.8326, 0.3323], ["Ta", "3a", 0, 0, 0.7836], ["Nb", "3a", 0, 0, 0.2802], ["Nb", "9b", 0.0021, 0.5017, 0.281], ["Nb", "9b", 0.1666, 0.8334, 0.1135], ["O", "9b", 0.0222, 0.1717, 0.2171], ["O", "9b", 0.022, 0.3508, 0.7168], ["O", "9b", 0.0225, 0.6721, 0.2174], ["O", "9b", 0.0237, 0.8515, 0.7173], ["O", "9b", 0.1494, 0.4777, 0.217], ["O", "9b", 0.1497, 0.6719, 0.7173], ["O", "9b", 0.1616, 0.0185, 0.8834], ["O", "9b", 0.1615, 0.1445, 0.3839]], "relaxed_in": "r²SCAN", "starting_structure": "an ordered model of a disordered alloy, made by putting other elements into a structure from the Materials Project or the Crystallography Open Database and relaxing it with the learned potential PET-OMat"}, "ground_state": {"method": "r²SCAN", "program": "our DFT code", "energy_above_hull_meV_per_atom": 0, "magnetic_order": "none"}, "notes_on_the_results": {"notes": ["Charges from +3 to −1 were calculated, in a supercell of 80 atoms whose images lie 10.3 Å apart. There, at one mean-value k-point, away from Γ, VASP relaxed 139 defect structures with PBEsol, and then, with r²SCAN, the best at each charge that the defect held. A relaxation stops, often at its first step in the second functional, once it is predicted to gain under 4 meV more in the first or 8 meV in the second, and that gain is counted. One that runs out of steps may have up to 50 meV left. The size correction (after Kumagai and Oba) uses a static permittivity of 25 to 40 by axis. Each of three sites of O had its own search through the charges. The numbers here are for the site O6, on which the defect costs least in r²SCAN, to within 0.05 eV, at a charge of +2. Of the eight sites that O has, only three were calculated.", "Aligned by the mean electrostatic potential, HSE06's valence-band top lies 0.72 eV below r²SCAN's, and its conduction-band bottom 0.37 eV above r²SCAN's, whose gap is 3.95 eV with the supercell's settings. These values leave out spin–orbit coupling, which narrows the ground state's gap by 0.05 eV. Unless it is said below, a deep level stays put while those edges move, so its depth changes by that edge's shift.", "The formation energies and levels are from single points in our DFT code with r²SCAN, at the same k-point, on the structures that VASP relaxed: the perfect cell's and the defect's at charges of +3, +2, +1, 0 and −1. The elements' energies are our DFT code's too, as the chemical potentials are. The structures, the spins, the orbitals that decide which states count, the changes in the larger supercell and the relaxation that follows a capture are VASP's. So are r²SCAN's own gap and band edges above, and the energy by which the perfect crystal traps a carrier, which therefore compares only roughly with the energies here. Any other structure's energy is VASP's, plus the two codes' difference at the nearest of those charges.", "With r²SCAN, VASP also relaxed the states that are stable or nearly so in a larger supercell, of 160 atoms whose images lie 12.7 Å apart, and corrected them likewise. That changed their energies by +0.22 eV at +3, +0.13 eV at +2, +0.07 eV at +1, +0.01 eV at 0 and 0.00 eV at −1. The results include those changes, while the structures, the relaxation that follows a capture and any other state's energy are the first cell's. Counting from the valence-band top, the first cell alone gave (+3/+2) at 2.09 eV; (+2/−1) at 2.27 eV. Not all of that is settled.", "At a charge of −1, it has 2 Nb at 1.86 to 2.01 Å and 2 Li at 2.05 to 2.21 Å, where O had 2 Nb at 1.88 to 2.14 Å and 2 Li at 2.04 to 2.24 Å. At a charge of +2, with one unpaired electron and 84% of the atoms' spin on one N and one O, it has 1 O at 1.33 Å and 2 Li at 2.16 to 2.24 Å, where O had 2 Nb at 1.88 to 2.14 Å and 2 Li at 2.04 to 2.24 Å (of which 2 Nb are now 2.20 to 2.51 Å away), and lies 0.6 Å off the site, and one O atom has moved 1.1 Å towards the defect's site. At a charge of +3, it has 2 O at 1.45 Å and 1 Li at 2.13 Å, where O had 2 Nb at 1.88 to 2.14 Å and 2 Li at 2.04 to 2.24 Å (of which 1 Li is now 2.52 Å away and 2 Nb are now 2.21 to 3.61 Å away), and lies 1.4 Å off the site.", "At a charge of 0 the defect can capture an electron from the conduction-band bottom, which frees 3.01 eV. The atoms then move, by 2.1 amu^½ Å in mass-weighted distance, and give 1.23 eV to phonons, so the emission peaks at 1.79 eV. Of that relaxation, 0.37 eV is the correction for the cell's size, mostly for the ions' polarisation beyond it. The motion and its forces are only those within the cell. By the forces that set off that motion, the phonons' mean energy is 64 meV. That makes the band 0.66 eV wide at half its height in the cold, and 0.72 eV at 300 K. The classical barrier to capture and the Huang–Rhys factor are too sensitive to the small forces that were left on the initial structure to be given. Any error in HSE06's gap passes into these energies. This capture is at the level (0/−1), 2.02 eV above the valence-band top and 3.01 eV below the conduction-band bottom. That isn't among the levels above, since the state at a charge of 0 misses being stable by 0.20 eV where it comes nearest. In that state, with one unpaired electron and 70% of the atoms' spin on one N, it has 2 Nb at 2.00 to 2.14 Å and 2 Li at 2.07 to 2.30 Å, where O had 2 Nb at 1.88 to 2.14 Å and 2 Li at 2.04 to 2.24 Å. Stiff modes rule the phonons' mean energy, so a Huang–Rhys factor made from it would be a lower bound. The electron is taken from its band's edge, though by this method it first traps itself in this crystal, by 0.40 eV, which would lower the zero-phonon line by as much. In our tests in GaN, this method's emission peaks were 0.15 to 0.9 eV too low.", "The levels on the other sites are only for information, and are from r²SCAN's energies in the first supercell, counted from HSE06's valence-band top. On O3 it costs 0.01 eV more in mid-gap, and has (+3/+2) at 2.07 eV; (+2/−1) at 2.27 eV. On O7 it costs 0.07 eV more in mid-gap, and has (+3/+2) at 2.02 eV; (+2/−1) at 2.26 eV.", "The closed shell at a charge of +1 came out unstable beside a stable open one, from whose structure it wasn't started. So a lower form or spin of it may have been missed, and its energy and levels aren't settled.", "These numbers aren't settled, and are only for information. The charges that came out stable are +3, +2 and −1. With the Fermi level at the valence-band top, the formation energy came out at 0.91 eV at a charge of +1. Counted from the valence-band top, the runs put the level (+2/−1) at 2.22 eV.", "N₂ and O₂ are taken as no richer than at 1000 K and 1 bar, and all else is at 0 K. With the Fermi level less than 1.26 eV above the valence-band top, or less than 0.15 eV below the conduction-band bottom, its energy is below zero, so it would form until it had pushed the Fermi level back.", "Its structure at a charge of +1 isn't described here, and may differ by bonds that are broken or made. No charge more positive than +3 was calculated, though it may reach one, so a level may be missing, and the formation energy too high. Only the nearest neighbours are listed, so longer bonds may be left out. An element's sites are numbered in the order in which the structure lists them. In such a compound of Nb and Ta, HSE06's gap may be too wide as well as too narrow, and the levels' depths err with it. The edges' error also passes into the formation energies of charged states, and of those with a shallow or localised carrier."]}, "run_times": {"this_property": ["Our DFT code, HSE06 single point with band energies (40 atoms, 3×3×3 k-mesh, bands at 6 k-points): 4.4 min on 16 vCPUs (AMD EPYC).", "Our DFT code, r²SCAN single point with band energies (40 atoms, 54 k-points, bands at 4 k-points): 17 s on 16 vCPUs (AMD EPYC).", "Our DFT code, r²SCAN DFPT Γ-point phonons, permittivity and Born charges with their ground state (40 atoms, 3×3×3 k-mesh, further k-points of its own for the field's response): 2.0 min on 16 vCPUs (AMD EPYC).", "pydefect, finite-size charge corrections, 145 runs: 2 to 4 s each on 4 vCPUs, summing to 5.8 min.", "Our DFT code, r²SCAN single point, 6 runs (80 atoms, 1 k-point): from 16 s to 2.2 min (spin-polarised, charged cell) on 4 vCPUs (Intel Xeon), summing to 5.7 min.", "Its runs, timed or not, include those on the perfect crystal, and any on an element, but not those behind its hull of competing phases."]}}